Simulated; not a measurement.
{"formula": "Cs4PbBr6", "space_group": "R-3c", "property": "relaxed structure and ground state", "method": {"name": "SCAN", "program": "VASP 6.6.1", "in_general": "The crystal is relaxed with density functional theory in VASP, a plane-wave PAW code, using SCAN, a meta-GGA functional, with spin. DFT starts from a learned potential's guess (PET-MAD or PET-OMat) where that lies near the starting structure, and from the starting structure too where the guess goes far. A few collinear magnetic orders are tried wherever a moment survives, and the relaxation keeps the starting symmetry unless such an order lowers it. All this is at 0 K, for perfectly ordered crystals, without zero-point energy, spin–orbit coupling, a Hubbard U or long-range dispersion forces. VASP gives the energies, forces and stresses, and our own optimiser moves the atoms and the cell, with the stress corrected for the finite cutoff.", "caveats": ["Spin–orbit coupling, which is left out, may narrow this gap. In our tests on 186 insulators with lead, pooled over methods from PBE and r²SCAN to hybrids and G₀W₀, it took 0.3 eV off the gap in the median, and up to 1.4."]}, "structure": {"cell": {"a": 13.743, "c": 17.355}, "sites": [["Cs", "6a", 0, 0, 0.25], ["Cs", "18e", 0.3761, 0, 0.25], ["Pb", "6b", 0, 0, 0], ["Br", "36f", 0.0289, 0.1929, 0.3985]], "relaxed_in": "SCAN", "starting_structure": "a measured one from the Crystallography Open Database", "before_relaxation": {"space_group": "R-3c", "cell": {"a": 13.722, "c": 17.299}, "sites": [["Cs", "6a", 0, 0, 0.25], ["Cs", "18e", 0.3751, 0, 0.25], ["Pb", "6b", 0, 0, 0], ["Br", "36f", 0.029, 0.1926, 0.3985]]}}, "values": {"volume_Å3_per_atom": 43.01, "density_g_per_cm3": 4.28, "formation_energy_eV_per_atom": -1.769, "band_gap_eV": 4.21, "least_direct_gap_eV": 4.21, "magnetic_order": "none"}, "measured": ["Measured at an unlisted temperature: a = 13.722 Å and c = 17.299 Å (Chemistry of Materials, 2017; COD 4002857). The relaxed volume is 0.6% larger. In the measured cell, the relaxed fractional coordinates put every atom within 0.02 Å of its measured place."], "notes_on_the_results": {"notes": ["Relaxed Cs₄PbBr₆: space group R-3c, 22 atoms in the primitive cell, 43.01 Å³ per atom, 4.28 g/cm³", "Neighbours: Cs1 has 6 Br at 3.58 Å [distorted CsBr₆ trigonal prism]. Cs2 has 8 Br at 3.70 to 3.82 Å. Pb has 6 Br at 3.04 Å [PbBr₆ octahedron]. Br has 1 Pb at 3.04 Å and 5 Cs at 3.58 to 3.82 Å.", "Formation energy: −1.769 eV per atom, from bcc Cs (space group Im-3m), fcc Pb (space group Fm-3m) and solid Br₂ (space group Cmce).", "Magnetism: no moments survive from a start with parallel spins.", "Band gap (SCAN): 4.21 eV, direct, at Γ. Spin–orbit coupling, which is left out, may narrow this gap. In our tests on 186 insulators with lead, pooled over methods from PBE and r²SCAN to hybrids and G₀W₀, it took 0.3 eV off the gap in the median, and up to 1.4."]}, "run_times": {"this_calculation": ["The learned potential PET-MAD, first guess at the structure, which DFT may not use (22 atoms): 13 s on 4 vCPUs (AMD EPYC).", "VASP, SCAN single point (22 atoms, 2×2×2 k-mesh, spin-polarised, light settings): 14 min on 4 vCPUs (Intel Xeon).", "The learned potential PET-OMat, finite-difference Hessian to precondition DFT's relaxation, 2 runs (22 atoms): 7 to 12 s each on 4 vCPUs.", "VASP, SCAN relaxation, 2 runs (22 atoms): 7.2 min (3×3×3 k-mesh, 3 steps) and 8.4 min (2×2×2 k-mesh, 4 steps) on 16 vCPUs (AMD EPYC).", "VASP, SCAN single point with band energies (22 atoms, 3×3×3 k-mesh, bands at 30 k-points): 8.8 min on 16 vCPUs (AMD EPYC).", "Together these used 7.4 vCPU-hours."]}}